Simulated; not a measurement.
{"formula": "NaH6TeO6F", "space_group": "R3", "property": "band gap under pressure", "method": {"name": "r²SCAN+rVV10, from cells of slightly less and more volume with the shape and atoms relaxed, at 0 K", "program": "dft", "known_error": "In our tests of r²SCAN on nine mostly stiff crystals without moments, the gap's dE/d ln V was on average 1.0 eV from the measured one and its dE/dP 7 meV per GPa, though a soft crystal's error per GPa can be many times that."}, "notes": ["Its molecules, chains or layers are only weakly bound to one another, so the modulus, and any slope per GPa, is rough.", "The slopes leave out spin–orbit coupling, which can change them.", "The remaining notes are on the crystal's structure and ground state.", "The gap in r²SCAN+rVV10 is typically 20 to 30% too narrow, by our tests."], "values": {"gap_slope_with_pressure_meV_per_GPa": 51.9, "gap_slope_with_log_volume_eV": -2.1, "least_direct_gap_slope_with_log_volume_eV": -1.86, "hydrostatic_bulk_modulus_GPa": 40.5}, "structure": {"cell": {"a": 5.929, "c": 13.414}, "sites": [["Na", "3a", 0, 0, 0], ["H", "9b", 0.016, 0.5404, 0.8991], ["H", "9b", 0.1091, 0.4097, 0.463], ["Te", "3a", 0, 0, 0.3715], ["O", "9b", 0.0208, 0.7391, 0.2938], ["O", "9b", 0.0978, 0.3748, 0.1196], ["F", "3a", 0, 0, 0.8214]], "relaxed_in": "r²SCAN+rVV10", "starting_structure": "a calculated one from the Materials Project"}, "ground_state": {"method": "r²SCAN+rVV10", "program": "dft", "energy_above_hull_meV_per_atom": 0, "band_gap_eV": 4.67, "band_gap_with_spin_orbit_eV": 4.68, "magnetic_order": "none"}, "notes_on_the_results": {"notes": ["With 2% less and more volume (steps of 0.02 in ln V), and the shape and atoms relaxed, the pressure changes by +0.86 and −0.76 GPa, which is a bulk modulus of 40.5 GPa. Each 1% of volume changes a by 0.44% and c by 0.13%.", "The r²SCAN+rVV10 gap changes by +43 meV when squeezed and by −41 meV when stretched, so dE/d ln V is −2.10 eV and dE/dP is 51.9 meV per GPa.", "The least direct gap changes by +39 meV when squeezed and by −35 meV when stretched, so its dE/d ln V is −1.86 eV and its dE/dP is 45.9 meV per GPa."]}, "run_times": {"this_property": ["r²SCAN+rVV10 relaxation in a fixed cell, 5 runs (15 atoms, 7×7×7 k-mesh): from 8 s (1 step) to 23 s (5 steps) on 16 vCPUs (AMD EPYC), summing to 79 s.", "r²SCAN+rVV10 single point with band energies, 3 runs (15 atoms, 4×4×4 k-mesh, bands at 45 k-points): 10 s each on 4 vCPUs (AMD EPYC), summing to 30 s.", "Together these used 23 vCPU-minutes."]}}